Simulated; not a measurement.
{"formula": "Sr2Pt4Ge3Sb", "space_group": "P-4m2", "property": "electric field gradients and quadrupole couplings", "method": {"name": "r²SCAN", "program": "dft", "known_error": "These runs use's own PAW data, which differ from the ground state's."}, "notes": ["The gradients are for atoms at rest. Vzz is the tensor's principal value of largest size. A coupling is the size of eQVzz/h, for the isotope's tabulated quadrupole moment Q (Stone, IAEA, INDC(NDS)-0833, 2021). A site's number counts its element's sites in the structure's order.", "Spin–orbit coupling is left out, which can move the gradients at and beside Pt and Sb. In our tests it moved some heavy elements' by next to nothing, and Bi's in Bi₂Se₃ by over half."], "caution": "Some of these results are doubtful; see the notes after them.", "values": {"sites": {"Sr": {"Vzz_1e21_V_per_m2": 1.39, "asymmetry": 0.44, "isotope": "87Sr", "quadrupole_coupling_size_MHz": 10.3, "highest_NQR_line_MHz": 1.68}, "Pt1": {"Vzz_1e21_V_per_m2": 14.2, "asymmetry": 0.0, "Vzz_axis": "along c"}, "Pt2": {"Vzz_1e21_V_per_m2": 15.0, "asymmetry": 0.0, "Vzz_axis": "along c"}, "Pt3": {"Vzz_1e21_V_per_m2": 7.61, "asymmetry": 0.32, "Vzz_axis": "at right angles to c"}, "Ge1": {"Vzz_1e21_V_per_m2": -9.95, "asymmetry": 0.0, "isotope": "73Ge", "quadrupole_coupling_size_MHz": 47.2, "highest_NQR_line_MHz": 7.86}, "Ge2": {"Vzz_1e21_V_per_m2": -3.09, "asymmetry": 0.03, "isotope": "73Ge", "quadrupole_coupling_size_MHz": 14.7, "highest_NQR_line_MHz": 2.44}, "Sb": {"Vzz_1e21_V_per_m2": -16.2, "asymmetry": 0.0, "isotope": "121Sb", "quadrupole_coupling_size_MHz": 213, "highest_NQR_line_MHz": 63.9}}}, "structure": {"cell": {"a": 4.526, "c": 10.075}, "sites": [["Sr", "2g", 0, 0.5, 0.2456], ["Pt", "1a", 0, 0, 0], ["Pt", "1b", 0.5, 0.5, 0], ["Pt", "2g", 0, 0.5, 0.6343], ["Ge", "1c", 0.5, 0.5, 0.5], ["Ge", "2g", 0, 0.5, 0.8825], ["Sb", "1d", 0, 0, 0.5]], "relaxed_in": "r²SCAN", "starting_structure": "a calculated one from the Alexandria database"}, "ground_state": {"method": "r²SCAN", "program": "dft", "energy_above_hull_meV_per_atom": 31, "magnetic_order": "none"}, "notes_on_the_results": {"notes": ["By Löwdin's projections in the DFT code, Pt1's d orbitals hold 9.04 electrons, and dxy + dx²−y² − (dxz + dyz)/2 − dz² is −0.09, with z along the axis of Vzz; Pt2's d orbitals hold 9.04 electrons, and dxy + dx²−y² − (dxz + dyz)/2 − dz² is −0.09, with z along the axis of Vzz; Pt3's d orbitals hold 9.02 electrons, and dxy + dx²−y² − (dxz + dyz)/2 − dz² is +0.03, with z along the axis of Vzz. These counts move charge from anions to cations, so they compare only between sites with like neighbours, and to about 0.03 electron. A positive imbalance makes Vzz more positive, but uneven p orbitals, which aren't counted, often outweigh it.", "The gradient at Pt1, Pt2 and Pt3 is what is left of large parts that cancel.", "At Sr, Ge1, Ge2 and Sb, a coarser mesh of k-points may change the gradient by up to a quarter, or by 0.04 × 10²¹ V/m² where it is small.", "We haven't compared a gradient at Pt1, Pt2 and Pt3 with measurement, so the known error doesn't cover it."]}, "run_times": {"this_property": ["r²SCAN single point with electric field gradients (10 atoms, 1,960 k-points): 2.9 min on 4 vCPUs (Intel Xeon).", "r²SCAN single point with electric field gradients on a coarser k-mesh as a check (10 atoms, 968 k-points): 55 s on 4 vCPUs (Intel Xeon).", "r²SCAN single point (10 atoms, 432 k-points): 44 s on 4 vCPUs (AMD EPYC).", "Together these used 18 vCPU-minutes."]}}